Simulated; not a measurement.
{"material": "amorphous SiO₂/largely crystalline HfO₂ with an oxide layer of 75% Ta and 25% Zr", "family": "dipole layers between amorphous silica and largely crystalline hafnia", "design": {"dopant": "Zr", "codopant": "Ta", "share": 75}, "added_cations_1e14_per_cm2": {"Ta": 5.44, "Zr": 1.81}, "method": "Learned potentials made this structure. NEP89 quenched the two films, and PET-MAD relaxed them, and then, with every mass set to 25 u, melted the middle of the stack at 5000 K, held it at 3200 K for 4.5 ps, cooled it to 1400 K in 9 ps and then to 100 K, and relaxed it. r²SCAN at 500 eV (PAW, Γ point, dipole correction) then relaxed it for up to 12 steps, towards 0.12 eV/Å. Atoms tagged 0 stayed where the potentials put them, and those tagged 2 moved as one body. The undoped stacks' and crystalline oxides' values were calculated beforehand in the DFT code, with the same PAW files. A threshold shift is the vacuum step of a blank, which is the same stack with a layer of HfO₂, less this stack's.", "check_against_measurements": "This method missed its check: for six elements, differences between mean shifts were 0.32 V off, where 0.25 was allowed and predicting no change gives 0.44. That supports a large change's direction, and not its size. The other quantities are unchecked. No measured shift was compared for Zr.", "limits": "There is no silicon channel, gate metal or fixed charge, and the layer was put at the interface by hand. The potentials have no explicit long-range electrostatics. PET-MAD's energies favour large dipoles more than r²SCAN's do, so it probably exaggerates differences between layers. The slab's free faces can set its gap. The melt's height is fixed by an assumed volume for each oxide, which the added thickness mostly repeats.", "note": "This is one small glass. Its step scatters from glass to glass by 0.6 to 1.2 V, depending on the layer, so only the mean of many is a prediction. A state's shares are as the DFT code divides it among the atoms, and another division would give other shares.", "zero_of_the_shifts": "The blank only adds HfO₂ to HfO₂, which should shift nothing, yet its vacuum step lies 0.26 ± 0.05 V from that of the stack with no layer, for an unknown cause. So the zero of these shifts is unsure by about that much, and those from the blank were mostly more negative than the measured ones. This layer's mean shift is negative from the blank and positive from the stack with no layer, so the calculation doesn't show which way it moves a threshold.", "threshold_shift_of_all_cells_V": {"mean": -0.092, "standard_error": 0.071, "cells": 126, "mean_from_the_stack_with_no_layer": 0.18}, "r2SCAN": {"vacuum_step_hafnia_less_silica_eV": -1.113, "slab_gap_eV": 4.083, "highest_filled_state_shares": {"O": 0.96, "Si": 0.0, "Hf": 0.04, "Zr": 0.0, "Ta": 0.0}, "lowest_empty_state_shares": {"O": 0.44, "Si": 0.0, "Hf": 0.48, "Zr": 0.01, "Ta": 0.06}, "threshold_shift_V": -0.792, "largest_force_left_eV_per_angstrom": 0.074, "dopants": {"Ta": {"effective_coordination_number": 4.66, "oxygen_bond_angstrom": 1.913, "share_of_its_oxygens_on_Si": 0.24, "share_of_its_oxygens_on_Hf": 0.52}, "Zr": {"effective_coordination_number": 4.61, "oxygen_bond_angstrom": 2.047, "share_of_its_oxygens_on_Si": 0.22, "share_of_its_oxygens_on_Hf": 0.33}}, "Si_O_Si_bridges": 40, "oxygens_on_one_Si": 16, "O_O_bonds": 0}, "structure_from_the_learned_potentials": {"cell_angstrom": [10.5, 10.5, 30.0], "elements": "O O O O O Si O Si O O O O Si O Si O Si O Si O O O O Si O Si Si Si O Si O O O Si O Si Si O Si Si O O Si O O Si O Si O O O O O O O Si Si O O O O Si O O O O O O Si O O Si O Hf O O O O Hf Hf O O Hf O O Hf O O Hf O Hf O O O O O Hf O Hf O O O O O O O Hf O O O Hf Hf Hf O O Hf O Hf Hf O O O Hf Hf Hf O O O O O O Hf Hf Hf O O Hf O O O O O O Hf O O O O O Zr Ta O Ta O O Ta Zr O Ta O O O O O O Ta Ta O O O O", "tags": "000101110101011001100000000101101110000000101101110011000101111110111101122221211211221121212222121122221221211221121212221111222112111211111212111111111111111111111111111", "positions_angstrom": [[1.98, 3.914, 8.066], [7.871, 2.614, 8.184], [5.545, 5.747, 6.688], [5.473, 8.169, 10.609], [4.013, 0.08, 6.108], [3.541, 3.673, 12.416], [3.309, 5.889, 9.974], [2.021, 5.8, 10.968], [9.98, 6.447, 5.306], [0.636, 0.85, 14.757], [4.756, 4.007, 8.456], [9.692, 9.007, 10.847], [0.583, 4.335, 8.795], [7.332, 9.707, 9.677], [5.088, 3.782, 14.812], [0.914, 9.46, 9.045], [7.845, 2.907, 6.569], [1.187, 7.059, 11.591], [2.207, 10.298, 9.568], [8.814, 4.104, 6.048], [8.344, 1.584, 5.733], [6.611, 7.559, 8.365], [1.002, 4.284, 5.652], [5.262, 9.753, 6.724], [1.362, 9.98, 6.532], [8.335, 0.04, 6.256], [10.143, 5.045, 6.146], [2.581, 9.948, 11.821], [5.351, 8.254, 6.1], [6.965, 2.739, 20.368], [2.812, 2.442, 13.11], [2.798, 0.661, 8.359], [5.719, 5.492, 10.676], [8.432, 10.074, 10.816], [4.947, 3.969, 13.186], [9.176, 7.733, 5.944], [5.084, 4.227, 6.886], [10.095, 8.07, 7.241], [2.203, 3.553, 6.478], [0.196, 9.522, 7.597], [6.27, 3.27, 6.318], [4.989, 9.603, 8.311], [7.42, 5.585, 16.054], [9.394, 0.018, 7.511], [7.825, 9.852, 12.304], [4.462, 4.693, 9.894], [2.123, 1.965, 6.173], [0.166, 8.348, 11.946], [6.716, 4.283, 19.991], [6.314, 4.755, 15.226], [6.756, 10.362, 6.595], [8.835, 9.25, 5.327], [9.848, 7.751, 13.214], [8.906, 1.061, 10.318], [10.26, 2.956, 8.968], [2.582, 0.539, 6.76], [6.294, 7.138, 6.818], [2.972, 9.128, 10.431], [7.734, 7.048, 6.137], [2.183, 5.594, 17.487], [8.176, 3.54, 10.619], [5.587, 6.912, 11.593], [4.453, 7.056, 12.712], [1.215, 9.427, 12.528], [2.096, 0.754, 10.914], [10.331, 5.324, 7.749], [3.948, 3.496, 10.851], [0.893, 4.939, 10.233], [8.791, 2.496, 9.537], [5.486, 2.14, 20.981], [3.7, 4.014, 6.07], [6.079, 8.795, 9.261], [6.148, 10.115, 16.53], [1.747, 7.355, 23.166], [5.244, 0.672, 24.694], [10.496, 0.986, 22.868], [5.243, 3.479, 24.632], [2.514, 10.119, 20.339], [8.747, 2.105, 23.161], [6.94, 8.641, 20.47], [1.752, 2.353, 21.117], [1.744, 0.673, 24.689], [2.837, 4.269, 20.782], [4.333, 7.587, 16.162], [5.248, 8.732, 24.64], [5.247, 7.356, 23.171], [10.168, 6.324, 18.352], [5.12, 9.801, 20.376], [3.497, 10.021, 24.265], [2.828, 8.061, 18.331], [10.498, 10.023, 24.264], [0.983, 4.907, 20.518], [3.496, 0.987, 22.874], [8.747, 5.92, 24.691], [5.242, 5.919, 24.694], [7.0, 8.764, 22.689], [4.021, 0.968, 20.008], [10.496, 6.239, 22.872], [7.844, 8.398, 13.695], [5.398, 7.346, 21.124], [1.745, 5.919, 24.687], [3.496, 6.24, 22.871], [1.743, 3.48, 24.627], [6.996, 6.24, 22.879], [1.099, 3.473, 16.647], [3.49, 3.509, 22.677], [10.494, 4.768, 24.256], [4.908, 4.472, 17.666], [10.496, 8.76, 22.686], [5.435, 7.708, 18.748], [8.549, 0.318, 18.941], [3.492, 4.769, 24.258], [5.245, 2.105, 23.165], [8.33, 10.075, 20.763], [2.458, 7.316, 14.527], [6.998, 10.022, 24.27], [8.511, 2.565, 21.05], [1.745, 2.104, 23.158], [10.452, 6.886, 20.186], [1.749, 8.73, 24.635], [8.745, 3.481, 24.63], [10.491, 3.51, 22.673], [3.113, 3.756, 17.344], [6.333, 8.191, 16.983], [0.572, 9.962, 20.83], [9.714, 0.475, 17.269], [6.994, 3.514, 22.679], [6.996, 0.99, 22.88], [8.748, 8.732, 24.643], [10.442, 8.791, 19.499], [3.691, 9.986, 15.346], [6.994, 4.77, 24.263], [5.616, 5.598, 19.035], [3.682, 8.157, 20.188], [8.634, 7.267, 20.969], [8.751, 0.673, 24.691], [10.405, 3.028, 20.426], [1.746, 7.591, 21.038], [3.775, 5.8, 19.959], [3.277, 3.033, 19.291], [0.707, 4.028, 14.136], [3.505, 8.763, 22.684], [10.362, 1.044, 19.832], [8.747, 7.359, 23.171], [1.084, 8.762, 16.419], [5.431, 2.241, 15.277], [4.415, 0.802, 18.152], [9.487, 5.271, 12.7], [3.004, 1.898, 16.387], [1.742, 2.521, 14.817], [4.085, 8.373, 14.176], [3.586, 4.15, 15.331], [10.39, 4.872, 17.161], [7.589, 9.041, 18.481], [2.488, 5.023, 12.354], [8.2, 5.311, 11.398], [0.684, 5.907, 13.8], [7.211, 1.762, 19.066], [4.668, 0.764, 16.265], [6.961, 6.13, 17.526], [8.88, 6.271, 10.139], [7.07, 6.804, 12.322], [3.762, 9.768, 12.86], [5.945, 8.622, 14.314], [9.95, 3.703, 18.656], [10.373, 10.07, 15.847], [2.383, 7.318, 16.673], [7.619, 7.081, 15.428], [8.816, 9.472, 15.073], [0.497, 6.227, 15.754], [8.763, 4.692, 16.209]]}, "structure_after_r2SCAN": {"cell_angstrom": [10.5, 10.5, 30.0], "elements": "O O O O O Si O Si O O O O Si O Si O Si O Si O O O O Si O Si Si Si O Si O O O Si O Si Si O Si Si O O Si O O Si O Si O O O O O O O Si Si O O O O Si O O O O O O Si O O Si O Hf O O O O Hf Hf O O Hf O O Hf O O Hf O Hf O O O O O Hf O Hf O O O O O O O Hf O O O Hf Hf Hf O O Hf O Hf Hf O O O Hf Hf Hf O O O O O O Hf Hf Hf O O Hf O O O O O O Hf O O O O O Zr Ta O Ta O O Ta Zr O Ta O O O O O O Ta Ta O O O O", "tags": "000101110101011001100000000101101110000000101101110011000101111110111101122221211211221121212222121122221221211221121212221111222112111211111212111111111111111111111111111", "positions_angstrom": [[1.98, 3.914, 8.066], [7.871, 2.614, 8.184], [5.545, 5.747, 6.688], [5.454, 8.197, 10.605], [4.013, 0.08, 6.108], [3.454, 3.731, 12.42], [3.24, 5.91, 9.944], [1.956, 5.855, 10.956], [9.98, 6.447, 5.306], [0.452, 0.978, 14.794], [4.756, 4.007, 8.456], [9.668, 9.12, 10.844], [0.583, 4.335, 8.795], [7.32, 9.731, 9.652], [4.947, 3.876, 14.856], [0.914, 9.46, 9.045], [7.845, 2.907, 6.569], [1.11, 7.115, 11.569], [2.186, 10.322, 9.573], [8.814, 4.104, 6.048], [8.344, 1.584, 5.733], [6.611, 7.559, 8.365], [1.002, 4.284, 5.652], [5.262, 9.753, 6.724], [1.362, 9.98, 6.532], [8.335, 0.04, 6.256], [10.143, 5.045, 6.146], [2.515, 10.011, 11.831], [5.351, 8.254, 6.1], [6.691, 2.816, 20.377], [2.708, 2.513, 13.121], [2.798, 0.661, 8.359], [5.638, 5.537, 10.687], [8.374, 10.135, 10.816], [4.836, 4.042, 13.225], [9.176, 7.733, 5.944], [5.084, 4.227, 6.886], [10.095, 8.07, 7.241], [2.203, 3.553, 6.478], [0.196, 9.522, 7.597], [6.27, 3.27, 6.318], [4.989, 9.603, 8.311], [7.252, 5.702, 16.118], [9.394, 0.018, 7.511], [7.73, 9.877, 12.281], [4.406, 4.718, 9.885], [2.123, 1.965, 6.173], [0.097, 8.409, 11.942], [6.454, 4.37, 20.045], [6.161, 4.858, 15.285], [6.756, 10.362, 6.595], [8.835, 9.25, 5.327], [9.748, 7.834, 13.2], [8.826, 1.138, 10.357], [10.26, 2.956, 8.968], [2.582, 0.539, 6.76], [6.294, 7.138, 6.818], [2.954, 9.177, 10.46], [7.734, 7.048, 6.137], [1.983, 5.676, 17.49], [8.174, 3.648, 10.573], [5.501, 6.954, 11.613], [4.344, 7.139, 12.704], [1.165, 9.461, 12.545], [2.021, 0.793, 10.9], [10.331, 5.324, 7.749], [3.894, 3.535, 10.861], [0.84, 4.972, 10.227], [8.776, 2.55, 9.542], [5.22, 2.216, 20.994], [3.7, 4.014, 6.07], [6.077, 8.801, 9.258], [5.993, 10.214, 16.548], [1.447, 7.442, 23.201], [4.945, 0.759, 24.728], [10.197, 1.073, 22.902], [4.944, 3.566, 24.666], [2.237, 10.204, 20.334], [8.448, 2.192, 23.196], [6.662, 8.734, 20.51], [1.468, 2.44, 21.149], [1.445, 0.76, 24.723], [2.569, 4.351, 20.805], [4.149, 7.705, 16.178], [4.949, 8.82, 24.674], [4.948, 7.444, 23.205], [10.02, 6.431, 18.385], [4.833, 9.881, 20.412], [3.198, 10.108, 24.3], [2.585, 8.128, 18.342], [10.199, 10.11, 24.298], [0.722, 5.0, 20.577], [3.197, 1.074, 22.908], [8.448, 6.007, 24.726], [4.942, 6.006, 24.728], [6.701, 8.852, 22.723], [3.746, 1.045, 20.014], [10.197, 6.326, 22.906], [7.732, 8.469, 13.706], [5.114, 7.428, 21.154], [1.446, 6.006, 24.721], [3.197, 6.327, 22.906], [1.443, 3.567, 24.661], [6.696, 6.327, 22.913], [0.926, 3.561, 16.644], [3.19, 3.596, 22.711], [10.194, 4.856, 24.29], [4.714, 4.544, 17.735], [10.197, 8.847, 22.72], [5.193, 7.803, 18.779], [8.29, 0.399, 18.967], [3.193, 4.856, 24.292], [4.946, 2.192, 23.199], [8.016, 10.195, 20.795], [2.338, 7.372, 14.517], [6.698, 10.11, 24.304], [8.225, 2.654, 21.077], [1.446, 2.191, 23.192], [10.182, 6.976, 20.233], [1.45, 8.818, 24.67], [8.446, 3.568, 24.664], [10.192, 3.598, 22.707], [2.929, 3.843, 17.372], [6.135, 8.283, 17.032], [0.309, 10.055, 20.873], [9.512, 0.525, 17.33], [6.695, 3.601, 22.713], [6.697, 1.077, 22.914], [8.449, 8.819, 24.678], [10.132, 8.892, 19.569], [3.547, 10.082, 15.347], [6.695, 4.857, 24.297], [5.384, 5.704, 19.087], [3.411, 8.246, 20.198], [8.344, 7.342, 21.0], [8.452, 0.76, 24.725], [10.13, 3.111, 20.459], [1.465, 7.691, 21.065], [3.518, 5.866, 19.983], [3.007, 3.104, 19.311], [0.635, 4.143, 14.14], [3.206, 8.85, 22.718], [10.081, 1.127, 19.886], [8.448, 7.446, 23.206], [0.922, 8.872, 16.387], [5.286, 2.337, 15.324], [4.184, 0.83, 18.177], [9.408, 5.35, 12.714], [2.853, 2.001, 16.401], [1.614, 2.606, 14.818], [3.971, 8.46, 14.182], [3.443, 4.251, 15.363], [10.25, 4.974, 17.196], [7.349, 9.119, 18.528], [2.422, 5.084, 12.337], [8.149, 5.396, 11.397], [0.602, 6.015, 13.816], [6.957, 1.862, 19.064], [4.505, 0.848, 16.294], [6.758, 6.222, 17.585], [8.848, 6.418, 10.2], [6.974, 6.842, 12.358], [3.688, 9.879, 12.885], [5.822, 8.706, 14.311], [9.77, 3.805, 18.676], [10.194, 10.188, 15.876], [2.182, 7.409, 16.662], [7.45, 7.192, 15.486], [8.667, 9.576, 15.06], [0.353, 6.35, 15.763], [8.616, 4.837, 16.245]]}, "run_times": ["melt and quench of 2 cells with the learned potential PET-MAD, 64 runs (171 atoms): 2,105 to 7,622 s each on 4 vCPUs (AMD EPYC, Intel Xeon).", "r²SCAN relaxation, 127 runs (171 atoms): 131 to 678 s each on 16 vCPUs (AMD EPYC, Intel Xeon).", "HSE06 single point, 4 runs (171 atoms): 549 to 724 s each on 16 vCPUs (AMD EPYC)."]}